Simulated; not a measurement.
{"material": "amorphous SiO₂/largely crystalline HfO₂ with an oxide layer of 50% Nb and 50% Zr", "family": "dipole layers between amorphous silica and largely crystalline hafnia", "design": {"dopant": "Nb", "codopant": "Zr", "share": 50}, "added_cations_1e14_per_cm2": {"Nb": 3.63, "Zr": 3.63}, "method": "Learned potentials made this structure. NEP89 quenched the two films, and PET-MAD relaxed them, and then, with every mass set to 25 u, melted the middle of the stack at 5000 K, held it at 3200 K for 4.5 ps, cooled it to 1400 K in 9 ps and then to 100 K, and relaxed it. r²SCAN at 500 eV (PAW, Γ point, dipole correction) then relaxed it for up to 12 steps, towards 0.12 eV/Å. Atoms tagged 0 stayed where the potentials put them, and those tagged 2 moved as one body. The undoped stacks' and crystalline oxides' values were calculated beforehand in the DFT code, with the same PAW files. A threshold shift is the vacuum step of a blank, which is the same stack with a layer of HfO₂, less this stack's.", "check_against_measurements": "This method missed its check: for six elements, differences between mean shifts were 0.32 V off, where 0.25 was allowed and predicting no change gives 0.44. That supports a large change's direction, and not its size. The other quantities are unchecked. No measured shift was compared for Nb. No measured shift was compared for Zr.", "limits": "There is no silicon channel, gate metal or fixed charge, and the layer was put at the interface by hand. The potentials have no explicit long-range electrostatics. PET-MAD's energies favour large dipoles more than r²SCAN's do, so it probably exaggerates differences between layers. The slab's free faces can set its gap. The melt's height is fixed by an assumed volume for each oxide, which the added thickness mostly repeats.", "note": "This is one small glass. Its step scatters from glass to glass by 0.6 to 1.2 V, depending on the layer, so only the mean of many is a prediction. A state's shares are as the DFT code divides it among the atoms, and another division would give other shares.", "zero_of_the_shifts": "The blank only adds HfO₂ to HfO₂, which should shift nothing, yet its vacuum step lies 0.26 ± 0.05 V from that of the stack with no layer, for an unknown cause. So the zero of these shifts is unsure by about that much, and those from the blank were mostly more negative than the measured ones. This layer's mean shift is negative from the blank and positive from the stack with no layer, so the calculation doesn't show which way it moves a threshold.", "threshold_shift_of_all_cells_V": {"mean": -0.132, "standard_error": 0.067, "cells": 126, "mean_from_the_stack_with_no_layer": 0.133}, "r2SCAN": {"vacuum_step_hafnia_less_silica_eV": -0.753, "slab_gap_eV": 2.896, "highest_filled_state_shares": {"O": 0.95, "Si": 0.0, "Hf": 0.05, "Nb": 0.0, "Zr": 0.0}, "lowest_empty_state_shares": {"O": 0.32, "Si": 0.01, "Hf": 0.02, "Nb": 0.64, "Zr": 0.01}, "threshold_shift_V": -0.907, "largest_force_left_eV_per_angstrom": 0.069, "dopants": {"Nb": {"effective_coordination_number": 4.77, "oxygen_bond_angstrom": 1.918, "share_of_its_oxygens_on_Si": 0.32, "share_of_its_oxygens_on_Hf": 0.42}, "Zr": {"effective_coordination_number": 6.19, "oxygen_bond_angstrom": 2.122, "share_of_its_oxygens_on_Si": 0.3, "share_of_its_oxygens_on_Hf": 0.5}}, "Si_O_Si_bridges": 42, "oxygens_on_one_Si": 12, "O_O_bonds": 0}, "structure_from_the_learned_potentials": {"cell_angstrom": [10.5, 10.5, 30.0], "elements": "O O O O O O Si O O O O Si O Si O O O O O O Si Si O O O Si O O Si Si O O Si O O O Si Si O O O Si O Si O Si O O O O O Si Si Si O O Si Si O Si O Si O Si O O O Si O O O Si O Hf Hf O O Hf O Hf Hf O O Hf O O Hf O O O O O Hf Hf Hf O O O O O O Hf O Hf O O O Hf O Hf O Hf Hf Hf O O Hf O O O O O O Hf O O O O O O O O Hf O O O Hf Hf O O Hf Hf O O Nb Nb Zr O O O O O O O Zr O O O O O Zr O O O Nb O O O Nb Zr", "tags": "01110010100100101010101110010100001011001011010001100111001001001101110112221122112222222111111122212222122211122111112121111222112112212122211111111111111111111111111111", "positions_angstrom": [[5.513, 0.102, 5.797], [9.855, 0.588, 10.15], [0.181, 7.038, 12.273], [6.171, 7.441, 10.809], [1.048, 9.253, 6.56], [4.401, 6.578, 8.685], [4.345, 3.677, 9.91], [0.268, 1.223, 5.756], [6.912, 1.516, 12.604], [9.171, 1.807, 7.742], [7.974, 6.078, 5.628], [5.866, 1.323, 11.44], [6.774, 4.021, 6.606], [9.333, 6.546, 8.369], [2.256, 2.107, 11.433], [2.059, 8.61, 8.874], [9.067, 8.794, 11.087], [5.366, 3.629, 8.688], [9.39, 6.476, 9.981], [2.837, 3.448, 9.247], [5.04, 7.708, 9.678], [8.251, 4.642, 6.406], [4.172, 4.934, 10.921], [9.44, 3.06, 13.162], [3.887, 4.049, 13.457], [6.03, 10.327, 8.811], [4.247, 4.987, 6.643], [6.346, 0.269, 10.319], [10.263, 1.562, 8.894], [2.521, 9.078, 10.294], [8.074, 7.434, 7.815], [4.642, 2.486, 6.389], [9.298, 1.867, 6.122], [9.106, 3.44, 5.684], [10.252, 10.411, 12.798], [2.879, 0.58, 6.296], [5.725, 8.514, 15.095], [0.392, 3.743, 13.064], [4.71, 0.629, 8.27], [7.489, 8.835, 5.701], [4.761, 7.334, 15.551], [4.408, 0.924, 6.68], [1.141, 9.196, 11.1], [3.062, 0.806, 11.878], [7.22, 0.104, 7.757], [4.155, 5.298, 12.514], [5.75, 8.758, 8.574], [9.016, 5.047, 7.796], [2.831, 7.26, 6.74], [4.614, 0.775, 12.432], [3.183, 0.032, 10.472], [1.318, 0.357, 6.676], [1.547, 7.996, 7.467], [1.628, 3.217, 10.416], [5.583, 5.939, 12.876], [1.016, 4.198, 11.596], [7.268, 7.373, 6.381], [4.265, 6.544, 7.063], [8.066, 6.743, 12.356], [5.257, 3.793, 7.075], [1.049, 0.831, 8.213], [6.5, 7.172, 12.396], [5.643, 7.14, 6.421], [7.098, 10.354, 6.146], [5.046, 2.544, 10.817], [3.785, 8.13, 10.646], [0.276, 7.023, 7.749], [10.188, 9.942, 11.257], [7.63, 0.609, 15.079], [0.307, 2.924, 9.545], [8.124, 0.929, 5.484], [9.308, 7.22, 11.425], [7.023, 9.944, 18.538], [0.39, 1.916, 24.085], [0.391, 7.171, 24.084], [5.643, 3.069, 24.507], [9.444, 5.603, 18.287], [3.75, 0.892, 16.98], [9.144, 8.32, 24.508], [9.142, 9.756, 22.98], [0.232, 1.034, 20.404], [9.258, 10.04, 20.843], [2.136, 8.318, 24.51], [7.39, 7.172, 24.089], [7.39, 0.667, 22.499], [3.89, 0.666, 22.497], [2.141, 4.505, 22.987], [5.641, 8.32, 24.516], [9.141, 5.878, 24.457], [5.958, 1.774, 20.453], [4.068, 9.997, 18.576], [0.312, 7.583, 19.829], [3.635, 6.395, 16.901], [1.873, 8.601, 19.272], [7.443, 0.314, 20.368], [7.384, 7.542, 19.75], [7.394, 3.393, 22.692], [3.891, 5.918, 22.502], [0.394, 5.909, 22.504], [5.096, 6.656, 18.377], [0.392, 3.384, 22.695], [3.89, 7.169, 24.088], [5.638, 0.629, 24.454], [2.14, 9.754, 22.978], [0.3, 2.663, 18.857], [0.391, 8.633, 22.685], [2.144, 5.876, 24.458], [5.642, 4.509, 22.983], [2.438, 7.784, 17.556], [3.917, 0.721, 20.345], [10.241, 0.93, 15.076], [5.64, 9.757, 22.984], [9.144, 4.507, 22.986], [5.638, 8.381, 19.194], [3.622, 7.702, 20.119], [5.575, 4.653, 20.812], [2.258, 3.279, 19.104], [5.603, 9.739, 20.821], [2.139, 3.066, 24.515], [1.955, 0.053, 16.031], [3.891, 3.392, 22.698], [10.273, 3.136, 16.284], [2.379, 4.563, 20.774], [3.922, 5.746, 20.234], [3.846, 2.046, 18.781], [9.14, 0.626, 24.452], [3.892, 8.64, 22.699], [0.39, 0.66, 22.5], [7.085, 3.719, 18.442], [1.443, 2.855, 13.918], [7.39, 5.919, 22.504], [8.674, 1.956, 20.21], [9.173, 3.726, 17.887], [9.141, 3.068, 24.512], [5.639, 5.878, 24.456], [9.66, 9.627, 16.874], [7.391, 1.923, 24.081], [9.116, 6.555, 19.94], [7.39, 8.64, 22.698], [2.139, 0.624, 24.451], [3.89, 1.919, 24.083], [7.145, 3.434, 20.416], [2.122, 1.899, 20.607], [0.855, 0.032, 18.76], [6.185, 3.424, 16.647], [1.355, 6.606, 13.75], [5.747, 1.144, 14.322], [2.395, 0.079, 13.155], [2.262, 9.925, 20.844], [4.653, 4.401, 16.362], [7.03, 8.644, 16.079], [3.093, 5.018, 18.446], [1.002, 8.312, 14.533], [6.572, 2.951, 14.789], [0.385, 1.187, 17.038], [4.964, 9.966, 15.293], [8.813, 4.664, 20.749], [5.736, 1.624, 16.927], [8.706, 1.503, 17.338], [2.362, 5.652, 15.338], [2.847, 3.567, 15.106], [3.975, 1.869, 15.114], [2.927, 6.399, 12.752], [0.229, 5.129, 13.932], [7.985, 10.188, 16.801], [2.233, 2.416, 16.995], [8.023, 4.066, 16.209], [6.214, 8.359, 13.503], [0.981, 10.202, 14.32], [8.735, 2.485, 14.924]]}, "structure_after_r2SCAN": {"cell_angstrom": [10.5, 10.5, 30.0], "elements": "O O O O O O Si O O O O Si O Si O O O O O O Si Si O O O Si O O Si Si O O Si O O O Si Si O O O Si O Si O Si O O O O O Si Si Si O O Si Si O Si O Si O Si O O O Si O O O Si O Hf Hf O O Hf O Hf Hf O O Hf O O Hf O O O O O Hf Hf Hf O O O O O O Hf O Hf O O O Hf O Hf O Hf Hf Hf O O Hf O O O O O O Hf O O O O O O O O Hf O O O Hf Hf O O Hf Hf O O Nb Nb Zr O O O O O O O Zr O O O O O Zr O O O Nb O O O Nb Zr", "tags": "01110010100100101010101110010100001011001011010001100111001001001101110112221122112222222111111122212222122211122111112121111222112112212122211111111111111111111111111111", "positions_angstrom": [[5.513, 0.102, 5.797], [9.843, 0.614, 10.151], [0.207, 7.081, 12.202], [6.184, 7.426, 10.774], [1.048, 9.253, 6.56], [4.401, 6.578, 8.685], [4.339, 3.692, 9.902], [0.268, 1.223, 5.756], [6.902, 1.564, 12.563], [9.171, 1.807, 7.742], [7.974, 6.078, 5.628], [5.849, 1.337, 11.417], [6.774, 4.021, 6.606], [9.333, 6.546, 8.369], [2.21, 2.106, 11.405], [2.059, 8.61, 8.874], [9.076, 8.798, 11.001], [5.366, 3.629, 8.688], [9.377, 6.452, 9.973], [2.837, 3.448, 9.247], [5.04, 7.713, 9.67], [8.251, 4.642, 6.406], [4.194, 4.967, 10.889], [9.442, 3.125, 13.065], [3.884, 4.093, 13.403], [6.03, 10.327, 8.811], [4.247, 4.987, 6.643], [6.342, 0.269, 10.317], [10.263, 1.562, 8.894], [2.531, 9.105, 10.28], [8.074, 7.434, 7.815], [4.642, 2.486, 6.389], [9.298, 1.867, 6.122], [9.106, 3.44, 5.684], [10.196, 10.381, 12.789], [2.879, 0.58, 6.296], [5.725, 8.582, 15.001], [0.391, 3.818, 12.998], [4.71, 0.629, 8.27], [7.489, 8.835, 5.701], [4.751, 7.407, 15.439], [4.408, 0.924, 6.68], [1.152, 9.258, 11.079], [3.046, 0.824, 11.853], [7.22, 0.104, 7.757], [4.17, 5.347, 12.478], [5.75, 8.758, 8.574], [9.016, 5.047, 7.796], [2.831, 7.26, 6.74], [4.597, 0.79, 12.41], [3.201, 0.057, 10.445], [1.318, 0.357, 6.676], [1.547, 7.996, 7.467], [1.62, 3.234, 10.388], [5.607, 5.965, 12.854], [1.036, 4.259, 11.536], [7.268, 7.373, 6.381], [4.265, 6.544, 7.063], [8.085, 6.786, 12.347], [5.257, 3.793, 7.075], [1.049, 0.831, 8.213], [6.516, 7.196, 12.362], [5.643, 7.14, 6.421], [7.098, 10.354, 6.146], [5.014, 2.548, 10.806], [3.796, 8.159, 10.637], [0.276, 7.023, 7.749], [10.177, 9.951, 11.237], [7.627, 0.687, 14.988], [0.3, 2.938, 9.52], [8.124, 0.929, 5.484], [9.317, 7.237, 11.393], [7.006, 10.082, 18.41], [0.358, 2.074, 23.944], [0.358, 7.329, 23.942], [5.611, 3.227, 24.366], [9.412, 5.763, 18.124], [3.723, 1.012, 16.897], [9.112, 8.479, 24.367], [9.109, 9.914, 22.838], [0.192, 1.192, 20.279], [9.224, 10.203, 20.701], [2.103, 8.476, 24.368], [7.358, 7.33, 23.947], [7.358, 0.825, 22.358], [3.857, 0.825, 22.355], [2.108, 4.663, 22.845], [5.608, 8.478, 24.375], [9.108, 6.036, 24.316], [5.928, 1.928, 20.332], [4.038, 10.123, 18.453], [0.298, 7.728, 19.675], [3.605, 6.518, 16.808], [1.855, 8.749, 19.132], [7.412, 0.472, 20.23], [7.369, 7.689, 19.604], [7.362, 3.551, 22.551], [3.858, 6.076, 22.36], [0.361, 6.068, 22.363], [5.063, 6.778, 18.277], [0.36, 3.542, 22.553], [3.858, 7.327, 23.947], [5.605, 0.787, 24.312], [2.107, 9.912, 22.837], [0.271, 2.813, 18.733], [0.358, 8.792, 22.544], [2.111, 6.034, 24.317], [5.61, 4.667, 22.841], [2.425, 7.927, 17.42], [3.886, 0.863, 20.227], [10.252, 1.048, 14.977], [5.608, 9.915, 22.843], [9.112, 4.665, 22.844], [5.621, 8.52, 19.062], [3.586, 7.847, 19.989], [5.543, 4.804, 20.668], [2.226, 3.42, 18.998], [5.575, 9.885, 20.678], [2.106, 3.224, 24.373], [1.941, 0.157, 15.964], [3.858, 3.55, 22.556], [10.252, 3.268, 16.166], [2.343, 4.713, 20.646], [3.887, 5.895, 20.107], [3.829, 2.19, 18.667], [9.107, 0.784, 24.311], [3.859, 8.798, 22.558], [0.358, 0.818, 22.359], [7.063, 3.835, 18.309], [1.438, 2.934, 13.852], [7.357, 6.077, 22.363], [8.637, 2.112, 20.048], [9.15, 3.877, 17.765], [9.108, 3.226, 24.37], [5.606, 6.036, 24.315], [9.671, 9.696, 16.725], [7.358, 2.081, 23.94], [9.1, 6.699, 19.788], [7.357, 8.798, 22.556], [2.107, 0.782, 24.309], [3.857, 2.077, 23.941], [7.108, 3.588, 20.29], [2.091, 2.044, 20.488], [0.818, 0.174, 18.64], [6.169, 3.535, 16.532], [1.37, 6.659, 13.692], [5.734, 1.228, 14.276], [2.359, 0.1, 13.12], [2.237, 10.069, 20.702], [4.63, 4.504, 16.265], [7.025, 8.708, 15.989], [3.041, 5.155, 18.322], [1.016, 8.344, 14.495], [6.549, 3.05, 14.684], [0.374, 1.332, 16.932], [4.973, 10.034, 15.203], [8.786, 4.817, 20.591], [5.732, 1.719, 16.79], [8.706, 1.594, 17.203], [2.334, 5.728, 15.272], [2.823, 3.653, 15.051], [3.946, 1.945, 15.03], [2.954, 6.456, 12.704], [0.217, 5.198, 13.866], [7.997, 10.257, 16.685], [2.206, 2.543, 16.891], [8.0, 4.166, 16.086], [6.218, 8.42, 13.417], [0.95, 10.241, 14.291], [8.716, 2.569, 14.828]]}, "run_times": ["melt and quench of 2 cells with the learned potential PET-MAD, 64 runs (170 atoms): 2,002 to 7,638 s each on 4 vCPUs (AMD EPYC, Intel Xeon).", "r²SCAN relaxation, 128 runs (170 atoms): 120 to 1,322 s each on 16 vCPUs (AMD EPYC, Intel Xeon).", "HSE06 single point, 4 runs (170 atoms): 693 to 792 s each on 16 vCPUs (AMD EPYC)."]}